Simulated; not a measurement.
{"fragment": "HCOO", "formula": "CHO2", "face": "Ir(211)", "about": "Part of a network of reactions for the thermal atomic layer deposition of Ir on itself. The slab was cut from the crystal at rev-vdW-DF2's lattice (a = 3.859 Å), and is 8.5 Å thick, with its lowest 50% of atoms held. It has (111) terraces three atoms wide, between (100) steps. In rev-vdW-DF2's tests of this slab with Cl, CO and an adatom, a finer k-mesh than the energies' moved an energy of adsorption by up to 0.008 eV (0.4%), a wider cell (where the site was the same) by 0.009 eV (0.5%), and more held layers by 0.02 eV (1.2%), where the percentages are of those energies' mean size.", "method": "Plane-wave PAW DFT. rev-vdW-DF2 made the structures and vibrations, from starts that learned potentials proposed, and r²SCAN+rVV10, optB88-vdW and RPBE are single points on those structures. optB88-vdW is close kin to rev-vdW-DF2, so their agreement shows little, and RPBE has no dispersion, so it binds large fragments too weakly. A star marks what is adsorbed. Each fragment is alone in its cell on a clean face, where a film that grows is crowded and rough. Energies are electronic, with no zero-point energy unless they say so. The slab is Ir72, with its lowest 36 atoms held, in a cell of 1.09 nm² by 25 Å, with a dipole correction. Its k-mesh is 2×2 shifted for structures and 3×3 shifted for energies, which are extrapolated from a Gaussian smearing of 0.2 eV. Each energy had a search for lower electronic states. rev-vdW-DF2's also tested for a magnet, and the other methods have spin only where it found one. Free molecules and solids were relaxed in rev-vdW-DF2 too, in cells and meshes of their own, and each method has one cutoff for them and the slab. Atoms count as bonded within 1.22 times the sum of their covalent radii plus 0.1 Å, and hollows of different stacking aren't told apart. Wavenumbers are with the slab held still, so by the reduced mass the stretch of a bond to one of its atoms is too low, by up to about half where that atom is much the lighter.", "search": "The learned potential PET-MAD relaxed 112 starts, which were made by docking it at random sites. It then tried 64 changes to the lowest. Another learned potential relaxed 144 more starts. DFT relaxed 2 of the proposed structures.", "known_errors": ["Against 9 binding energies of H, O and small molecules on Ru, Rh and Ir, derived from measurements, the mean absolute error was 0.33 eV (29% of the mean size) in rev-vdW-DF2, 0.49 (43%) in r²SCAN+rVV10, 0.33 (29%) in optB88-vdW and 0.29 (25%) in RPBE. In rev-vdW-DF2, all of them were too strong. RPBE's error is mostly that of NH₃ and two alkanes, which it binds too weakly or not at all. In rev-vdW-DF2, 7 differences between them of over 0.2 eV (0.61 on average) were 25% off, and 100% had the right sign. So rev-vdW-DF2 missed our pass mark (0.2 eV and 25%, with differences under 50% off and 85% right in sign). Trends between faces are barely tested. No measured case had a halogen, a precursor or a large ligand, or was on Mo or a compound.", "A random 75 early fragments were searched again, about three times as hard and from another seed. In rev-vdW-DF2 that found a state over 0.1 eV lower (3% of a mean formation energy) in 6 of them, by at most 0.8 eV. The larger ones among them had had about 50 to 65 starts on PET-MAD, where later ones have 112."], "first_starts_that_became_something_else_on_PET-MAD": {"CO2* + H*": 6}, "formation_energy_eV": {"reaction": "2 H2O(g) + CH4(g) → HCOO* + 3.5 H2(g)", "rev-vdW-DF2": 0.42, "r²SCAN+rVV10": 0.46, "optB88-vdW": 0.32, "RPBE": 1.18, "range": "0.86 eV, 145% of their mean size (0.14 eV without RPBE)", "signs": "agree"}, "in_rev-vdW-DF2": {"bonded": "O to 1 Ir (×2)", "bonds_to_the_slab_Å": {"O1–Ir(s)": [2.06], "O4–Ir(s)": [2.06]}, "own_bonds_Å": {"O1–C2": 1.27, "C2–H3": 1.1, "C2–O4": 1.27}, "bader_charge_e": -0.5, "bader_charges_e": {"O1": -1.08, "C2": 1.56, "H3": 0.1, "O4": -1.08}, "work_function_eV": {"clean": 5.53, "with_it": 5.12}, "d_band_centre_of_the_bonded_atoms_when_clean_eV": -1.9, "largest_move_of_a_slab_atom_Å": 0.06, "wavenumbers_cm-1": "53 125 145 335 353 392 742 944 1286 1324 1475 2990", "poses_and_their_eV_above_it_on_the_structures_mesh": [["O to 1 Ir (×2)", 0.0], ["O to 1 Ir (×2)", 0.6]], "structure_Å": "O1 0.00 0.00 2.07; C2 -0.83 0.78 2.63; H3 -0.73 0.91 3.72; O4 -1.76 1.44 2.07; Ir(s) 0.00 -0.39 0.04; Ir(s) -2.15 1.37 0.04"}, "run_times": ["a search for a fragment's poses with the learned potential PET-MAD (76 atoms): 545 s on 16 vCPUs (Intel Xeon).", "relaxations with a learned potential, and not DFT (76 atoms): 28 s on one shared H100.", "rev-vdW-DF2 relaxation of a slab, 3 runs (72 to 76 atoms): 37 to 390 s each on 16 vCPUs (AMD EPYC, Intel Xeon).", "rev-vdW-DF2 single point on a slab, with a search for lower electronic states, 3 runs (72 to 76 atoms): 23 to 705 s each on 16 vCPUs (AMD EPYC, Intel Xeon).", "r²SCAN+rVV10 single point on a slab, with a search for lower electronic states, 2 runs (72 to 76 atoms): 120 to 152 s each on 16 vCPUs (AMD EPYC).", "optB88-vdW single point on a slab, with a search for lower electronic states, 2 runs (72 to 76 atoms): 48 to 57 s each on 16 vCPUs (AMD EPYC).", "RPBE single point on a slab, with a search for lower electronic states, 2 runs (72 to 76 atoms): 37 to 57 s each on 16 vCPUs (AMD EPYC).", "rev-vdW-DF2 force constants of an adsorbate by finite differences in the DFT code (76 atoms): 522 s on 16 vCPUs (AMD EPYC)."]}